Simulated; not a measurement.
{"formula": "Sr6ScAl(BO3)6", "space_group": "R-3", "property": "point defect", "of": {"defect": "Mg on Al's site"}, "method": {"name": "r²SCAN supercell at one k-point, searched from several starting structures in PBEsol, corrected for its size, and set against HSE06's band edges", "program": "VASP 6.6.1, with our DFT code for the band edges and the permittivity, and pydefect 0.10.1 for the correction", "known_error": "Twenty-four acceptors' levels were 0.26 eV from measured ones on average, and mostly too deep, and localised holes were up to 0.8 eV too deep; formation energies were 0.5 eV off for Schottky and Frenkel pairs, nearly all in halides, and a like calculation of neutral oxygen vacancies was 0.8 eV off."}, "notes": ["Charges from +1 to −1 were calculated, in a supercell of 128 atoms whose images lie 12.0 Å apart. There, at one mean-value k-point, away from Γ, VASP relaxed nine defect structures with PBEsol, and then, with r²SCAN, the best at each charge that the defect held. A relaxation stops, often at its first step in the second functional, once it is predicted to gain under 4 meV more in the first or 8 meV in the second, and that gain is counted. One that runs out of steps may have up to 50 meV left. The size correction (after Kumagai and Oba) uses a static permittivity of 9.9 to 10.5 by axis.", "The remaining notes are on the crystal's structure and ground state.", "The gap in r²SCAN is typically 20 to 30% too narrow, by our tests."], "caution": "Some of these results are doubtful; see the notes after them.", "values": {"host_band_gap_eV": 6.89, "stable_charges": [0, -1], "further_charges_may_be_stable": true, "transition_levels": [{"charges": "0/-1", "above_valence_band_eV": 1.4, "below_conduction_band_eV": 5.49, "kind": "hole localised at the defect"}], "formation_energy_with_fermi_level_at_valence_band_top_eV": {"0": 1.1, "-1": 2.5}, "formation_energy_with_fermi_level_in_mid_gap_eV": -0.95, "growth_for_these_energies": {"favours_the_defect": "most", "chemical_potentials_from_elements_at_0_K_eV": {"Mg": -5.25, "Al": -7.22}, "in_equilibrium_with": ["O₂ gas at 1000 K and 1 bar", "solid Sr₃(BO₃)₂ from the Materials Project", "solid Sr₃Sc(BO₃)₃ from the Materials Project", "solid SrB₂O₄ from the Materials Project", "solid Sr₂Mg(BO₃)₂ from the Materials Project"]}, "unpaired_electrons": {"0": 1, "-1": 0}, "capture_of_a_carrier": {"charge_before": 0, "captures": "electron", "zero_phonon_line_eV": 5.49, "relaxation_energy_eV": 1.31, "mean_phonon_energy_meV": 82, "huang_rhys_factor": 16.0, "classical_barrier_to_nonradiative_capture_eV": 3.35, "emission_peak_if_radiative_eV": 4.19, "emission_width_at_300_K_eV": 0.8}}, "structure": {"cell": {"a": 12.04, "c": 9.002}, "sites": [["Sr", "18f", 0.0401, 0.4727, 0.305], ["Sc", "3a", 0, 0, 0], ["Al", "3b", 0, 0, 0.5], ["B", "18f", 0.056, 0.1864, 0.2388], ["O", "18f", 0.0108, 0.2643, 0.1914], ["O", "18f", 0.0279, 0.8754, 0.1428], ["O", "18f", 0.0439, 0.1501, 0.3862]], "relaxed_in": "r²SCAN", "starting_structure": "a calculated one from the Materials Cloud three-dimensional crystals database, as copied in the data set Massive Atomic Diversity"}, "ground_state": {"method": "r²SCAN", "program": "our DFT code", "energy_above_hull_meV_per_atom": 0, "magnetic_order": "none"}, "notes_on_the_results": {"notes": ["Aligned by the mean electrostatic potential, HSE06's valence-band top lies 0.85 eV below r²SCAN's, and its conduction-band bottom 0.62 eV above r²SCAN's, whose gap is 5.41 eV with the supercell's settings. Unless it is said below, a deep level stays put while those edges move, so its depth changes by that edge's shift.", "At the level (0/−1) the hole is localised on a pair of O that were 2.38 Å apart. Its energy is taken from the orbital that it empties, in the distorted cell with that orbital filled, since r²SCAN would spread it out, and moves with the valence-band top from r²SCAN to HSE06. It isn't known whether the defect can turn positive, since no starting structure put a second hole into the first one's distortion.", "At a charge of −1, it has 6 O at 2.05 Å, where Al had 6 O at 1.91 Å. At a charge of 0 the defect has the localised hole. It is shared by two O, which close from 2.38 to 2.20 Å and hold 45% of its orbital each.", "At a charge of 0 the defect can capture an electron from the conduction-band bottom, which frees 5.49 eV. The atoms then move, by 2.7 amu^½ Å in mass-weighted distance, and give 1.31 eV to phonons, so the emission peaks at 4.19 eV. Of that relaxation, 0.35 eV is the correction for the cell's size, mostly for the ions' polarisation beyond it. The motion and its forces are only those within the cell. By the forces that set off that motion, the phonons' mean energy is 82 meV, and so the Huang–Rhys factor is 16. That makes the band 0.77 eV wide at half its height in the cold, and 0.80 eV at 300 K. The two states' parabolas cross 3.3 eV up, which is the classical barrier to capture without light. Any error in HSE06's gap passes into these energies. Stiff modes rule the phonons' mean energy, so the Huang–Rhys factor is a lower bound. The electron is taken from its band's edge, though by this method it first traps itself in this crystal, by 1.24 eV, which would lower the zero-phonon line by as much. In our tests in GaN, this method's emission peaks were 0.15 to 0.9 eV too low.", "By this method a hole also traps itself in the perfect crystal, by 0.92 eV, so no more than the rest of its depth binds it to the defect.", "O₂ is taken as no richer than at 1000 K and 1 bar, and all else is at 0 K. With the Fermi level less than 4.40 eV below the conduction-band bottom its energy is below zero, so it would form until it had pushed the Fermi level back.", "Only the nearest neighbours are listed, so longer bonds may be left out. HSE06 often makes so wide a gap too narrow, by a few tenths of an eV or, in the widest, by over 2 eV, so levels may lie further from one edge or both than is given, and one just inside the true gap may be missed. The edges' error also passes into the formation energies of charged states, and of those with a shallow or localised carrier."]}, "run_times": {"this_property": ["Our DFT code, r²SCAN single point (32 atoms, 3×3×3 k-mesh): 7 s on 4 vCPUs (Intel Xeon 6975P-C).", "Our DFT code, HSE06 single point with band energies (32 atoms, 3×3×3 k-mesh, bands at 4 k-points): 2.0 min on 16 vCPUs (AMD EPYC).", "Our DFT code, r²SCAN single point with band energies (32 atoms, 4×4×4 k-mesh, bands at 4 k-points): 4 s on 16 vCPUs (AMD EPYC).", "Our DFT code, r²SCAN DFPT Γ-point phonons, permittivity and Born charges with their ground state (32 atoms, 3×3×3 k-mesh, further k-points of its own for the field's response): 55 s on 16 vCPUs (AMD EPYC).", "pydefect, finite-size charge corrections, 14 runs: 2 to 3 s each on 4 vCPUs, summing to 33 s.", "Its runs, timed or not, include those on the perfect crystal, and any on an element, but not those behind its hull of competing phases."]}}